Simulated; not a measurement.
{"formula": "In3GaO6", "space_group": "Cmc2_1", "property": "vacancy", "of": {"defect": "Ga vacancy", "charge": 0}, "method": {"name": "r²SCAN supercell, relaxed in a fixed cell", "program": "dft", "known_error": "In 25 pure metals the vacancy's energy was 0.3 eV from the measured one on average and up to 1.1 eV off, and five vacancies other than O's in compounds with a gap were 0.2 to 1.1 eV too low; no alloy or metallic compound was checked, and of magnetic compounds only two oxides, whose O vacancies were 0.3 and 0.9 eV too high."}, "notes": ["Only the neutral defect was calculated, though in a crystal with a gap a charged one may cost less.", "The remaining notes are on the crystal's structure and ground state.", "The gap of an oxide of Zn, Cd, In or tetravalent Sn in r²SCAN is often half the real one."], "caution": "Some of these results are doubtful; see the notes after them.", "structure": {"cell": {"a": 8.538, "b": 10.866, "c": 5.226}, "sites": [["In", "4a", 0, 0.1008, 0], ["In", "8b", 0.1937, 0.3929, 0.0565], ["Ga", "4a", 0, 0.3061, 0.5945], ["O", "4a", 0, 0.2938, 0.2469], ["O", "4a", 0, 0.4512, 0.7831], ["O", "8b", 0.1588, 0.2278, 0.7785], ["O", "8b", 0.1634, 0.0256, 0.2713]], "relaxed_in": "r²SCAN", "starting_structure": "a calculated one from the Alexandria database"}, "values": {"formation_energy_with_its_atom_put_in_its_element_eV": null, "element_as": null, "change_of_net_moment_muB": null}, "ground_state": {"method": "r²SCAN", "program": "dft", "energy_above_hull_meV_per_atom": 83, "magnetic_order": "none"}, "notes_on_the_results": {"notes": ["Those differ slightly, which adds to the error of any difference between the runs, and can by itself fail a check.", "Its energy isn't settled. Of the 37 atoms over 5.1 Å away, it moves 1 by more than the 0.5 Å that is allowed. The largest such move is O's 0.54 Å, so the supercell may be too small for it, or the crystal unstable. The crystal itself has a lower form, into which the defect lets it relax. With the atom put back, the supercell of 80 atoms relaxes to 14 meV per atom under the crystal, or 1.08 eV in all. There O has moved furthest, by 0.42 Å, and to within 0.1 Å the space group is Pna2_1. In a supercell of 80 atoms that repeats every 10.0 Å, the calculation gave 8.10 eV for the vacancy, against α-Ga (space group Cmce). The vacancy is set against the supercell relaxed without it, which lies 1.08 eV under the undistorted crystal. The cell's net moment changed by 1.00 μB. A lone vacancy's energy in this crystal may be very different, so nothing here counts as a value. A learned potential (PET-OMat) finds the crystal itself ready to distort, as DFT does, so DFT started from the undistorted crystal. There was no general search for other minima, and one may be lower. Seven further starting structures for DFT had a new bond between two of the vacancy's anions, or one anion moved into the empty site. One of the first kind gave the lowest form. Its lead over the other forms may include the crystal's own gain.", "The remaining notes are on the crystal's structure and ground state.", "Another structure of this formula, one from Alexandria in space group R-3, lies 64 meV per atom below the crystal."]}, "run_times": {"this_property": ["The learned potential PET-OMat, relaxations of a supercell with a vacancy (79 atoms, 1 defect position): 93 s on 16 vCPUs (AMD EPYC).", "r²SCAN relaxation in a fixed cell, 17 runs (8 k-points): from 35 s (79 atoms, 11 steps) to 2.6 min (79 atoms, 13 steps) on 16 vCPUs, summing to 32 min.", "r²SCAN single point, 18 runs: from 24 s to 93 s (both of those: 79 atoms, 8 k-points, spin-polarised) on 16 vCPUs, summing to 18 min.", "r²SCAN single point, 2 runs (20 atoms): 12 s (32 k-points) and 18 s (64 k-points) on 4 vCPUs (Intel Xeon).", "r²SCAN single point (79 atoms, 8 k-points, spin-polarised): 3.0 min on 16 vCPUs (Intel Xeon).", "Together these used 15 vCPU-hours.", "Its runs, timed or not, include those on the perfect crystal, but not any shared ones behind its element's energy."]}}